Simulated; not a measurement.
{"formula": "Ca2Ir3AuGa4", "space_group": "P-4m2", "property": "plasma frequency and Fermi velocity", "method": {"name": "r²SCAN", "program": "The DFT code and BoltzTraP2 26.3.1", "known_error": "In our tests on 28 metals, its plasma frequencies missed the measured ones by 13% in the median and were mostly too high, most of all in the magnets Fe and FeSn, at 1.7 and 2.6 times the measured."}, "notes": ["BoltzTraP2 interpolated the bands from 126 irreducible k-points. The sums over the Fermi surface are at 300 K, without spin–orbit coupling. The plasma frequency is Drude's, unscreened. All electrons are taken to have one mean free path λ, which isn't calculated. Correlations that make electrons heavier are left out."], "values": {"plasma_frequency_eV": 4.02, "rms_fermi_velocity_1e5_m_per_s": 5.58, "resistivity_times_mean_free_path_1e-16_ohm_m2": 17.5, "lowest_plasma_frequency_eV": 3.51, "highest_plasma_frequency_eV": 4.25, "resistivity_times_mean_free_path_along_best_axis_1e-16_ohm_m2": 15.5, "resistivity_times_mean_free_path_along_worst_axis_1e-16_ohm_m2": 23.6}, "structure": {"cell": {"a": 4.151, "c": 10.687}, "sites": [["Ca", "2g", 0, 0.5, 0.2571], ["Ir", "1a", 0, 0, 0], ["Ir", "2g", 0, 0.5, 0.6326], ["Au", "1b", 0.5, 0.5, 0], ["Ga", "1c", 0.5, 0.5, 0.5], ["Ga", "1d", 0, 0, 0.5], ["Ga", "2g", 0, 0.5, 0.8619]], "relaxed_in": "r²SCAN", "starting_structure": "a calculated one from the Alexandria database"}, "ground_state": {"method": "r²SCAN", "program": "dft", "energy_above_hull_meV_per_atom": 29, "magnetic_order": "none"}, "notes_on_the_results": {"notes": ["The plasma frequency is 4.25 eV in the ab plane and 3.51 along c, with a root mean square of 4.02. On their own k-mesh, these sums have 0.37 states per eV and atom at the Fermi level.", "The resistivity times λ is 15.5 × 10⁻¹⁶ Ω m² in the ab plane and 23.6 along c, with a harmonic mean of 17.5."]}, "run_times": {"this_property": ["r²SCAN single point with band energies (10 atoms, 256 k-points, bands at 50 k-points): 32 s on 4 vCPUs (AMD EPYC).", "r²SCAN single point with band energies, 2 runs (10 atoms, 256 k-points): 16 s (bands at 126 k-points) and 32 s (bands at 320 k-points) on 16 vCPUs (AMD EPYC).", "BoltzTraP2, band interpolation and Boltzmann transport, 2 runs (10 atoms, 10 bands): 5 s (126 irreducible k-points) and 6 s (50 irreducible k-points) on 4 vCPUs (AMD EPYC).", "Together these used 16 vCPU-minutes."]}}